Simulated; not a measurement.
{"formula": "C38H30CuN4O4", "space_group": "P-1", "property": "Bader charges", "method": {"name": "r²SCAN+rVV10, with Bader's analysis of the density", "program": "our DFT code", "known_error": "In our tests on over 100 crystals, our DFT code's and VASP's mean charges of an element differed by 0.01 e in the median, and by about 0.3 e at most, in perchlorates, where our DFT code's match a calculation with all the electrons."}, "notes": ["Sites are numbered by element in the order of the structure's list, and are given only where an element's atoms differ by 0.05 e or more.", "A Bader charge is not an oxidation state: in a salt it's usually smaller, and in an alloy it also counts how the atoms share the space.", "Our own script averages the atoms' charges, and gives any maximum of the density on a bond between two like atoms of a non-metal or metalloid to those atoms.", "The remaining notes are on the crystal's structure and ground state.", "r²SCAN binds monovalent Cu in oxides too weakly against divalent Cu and the metal, by about 0.1 eV for each Cu atom in our test against measurement. So it makes Cu₂O unstable against CuO and Cu, though the real one is stable.", "Without a U, the gap in r²SCAN+rVV10 of a compound with moments on an open d shell can be several times too narrow.", "r²SCAN+rVV10 can choose the wrong magnetic order, or give one to a crystal that really has none."], "caution": "The crystal's structure or ground state is in some doubt; see the notes after the results.", "structure": {"cell": {"a": 8.482, "b": 8.332, "c": 10.904, "alpha": 94.91, "beta": 68.8, "gamma": 83.28}, "sites": [["N", "2i", 0.1325, 0.0924, 0.0969], ["N", "2i", 0.3209, 0.7529, 0.8654], ["H", "2i", -0.0177, 0.6177, 0.6196], ["H", "2i", -0.0179, 0.3997, 0.1481], ["H", "2i", 0.1061, 0.6304, 0.0428], ["H", "2i", 0.1987, 0.3715, 0.5061], ["H", "2i", 0.2505, 0.0843, 0.2293], ["H", "2i", 0.2749, 0.2762, 0.6895], ["H", "2i", 0.2371, 0.6896, 0.6604], ["H", "2i", 0.3105, 0.4673, 0.2082], ["H", "2i", 0.3544, 0.963, 0.3335], ["H", "2i", 0.3054, 0.9555, 0.8038], ["H", "2i", 0.3599, 0.3098, 0.2943], ["H", "2i", 0.3896, 0.5123, 0.3335], ["H", "2i", 0.4197, 0.8625, 0.5148], ["H", "2i", 0.4171, 0.6876, 0.1671], ["H", "2i", 0.4594, 0.0847, 0.9391], ["Cu", "1a", 0, 0, 0], ["C", "2i", 0.023, 0.7489, 0.4524], ["C", "2i", 0.0667, 0.14, 0.7557], ["C", "2i", 0.0649, 0.6926, 0.5568], ["C", "2i", 0.0779, 0.9084, 0.2641], ["C", "2i", 0.1223, 0.2941, 0.5703], ["C", "2i", 0.1144, 0.3821, 0.0794], ["C", "2i", 0.126, 0.8501, 0.3688], ["C", "2i", 0.165, 0.2426, 0.6707], ["C", "2i", 0.1606, 0.0309, 0.1941], ["C", "2i", 0.1836, 0.511, 0.0194], ["C", "2i", 0.2062, 0.7317, 0.5792], ["C", "2i", 0.2123, 0.227, 0.0486], ["C", "2i", 0.2701, 0.8881, 0.3946], ["C", "2i", 0.3088, 0.8304, 0.497], ["C", "2i", 0.3512, 0.4877, 0.9247], ["C", "2i", 0.383, 0.2049, 0.9628], ["C", "2i", 0.399, 0.4191, 0.2528], ["C", "2i", 0.4215, 0.6169, 0.8472], ["C", "2i", 0.4509, 0.3338, 0.9014], ["O", "2i", 0.1202, 0.094, 0.847], ["O", "2i", 0.3997, 0.8645, 0.7846]], "relaxed_in": "r²SCAN+rVV10", "starting_structure": "a measured one from the Crystallography Open Database"}, "values": {"mean_charges_e": {"N": -0.99, "H": 0.1, "Cu": 1.15, "C": 0.1, "O": -1.01}, "charges_of_unlike_sites_e": {"N1": -1.3, "N2": -0.67, "H1": 0.05, "H2": 0.06, "H3": 0.08, "H4": 0.06, "H5": 0.07, "H6": 0.07, "H7": 0.06, "H8": 0.05, "H9": 0.05, "H10": 0.63, "H11": 0.05, "H12": 0.04, "H13": 0.05, "H14": 0.06, "H15": 0.06, "C1": -0.01, "C2": 0.72, "C3": -0.05, "C4": 0.0, "C5": -0.05, "C6": -0.02, "C7": -0.02, "C8": -0.03, "C9": 0.65, "C10": -0.03, "C11": -0.04, "C12": 0.36, "C13": -0.04, "C14": -0.04, "C15": -0.01, "C16": -0.02, "C17": -0.04, "C18": 0.67, "C19": -0.04, "O1": -1.21, "O2": -0.8}, "mean_basin_volumes_Å3": {"N": 13.6, "H": 6.0, "Cu": 11.3, "C": 10.1, "O": 14.7}}, "ground_state": {"method": "r²SCAN+rVV10", "program": "our DFT code", "energy_above_hull_meV_per_atom": 234, "magnetic_order": "ferromagnetic", "kind_of_order_is_decided_in_this_method": false}, "notes_on_the_results": {"notes": ["The basins leave out 2% of the cell, where the density is under 0.001 electrons per bohr³.", "The remaining notes are on the crystal's structure and ground state.", "Its volume ends 5% smaller than in the measured structure from which it began. The calculation leaves out thermal and zero-point expansion.", "The magnetic order is undecided, since the lowest states are too close to rank with confidence. The spins lie 8.3 Å or more apart and hardly couple, so they would be paramagnetic at all but the lowest temperatures."]}, "run_times": {"this_property": ["Our DFT code, r²SCAN+rVV10 single point with Bader charges (77 atoms, 72 k-points, spin-polarised): 3.1 min on 16 vCPUs (Intel Xeon)."]}}